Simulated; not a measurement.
{"formula": "C6H3Ag2ClO4S", "space_group": "P2_1/c", "property": "orbital make-up of the electronic states", "method": {"name": "r²SCAN+rVV10, with Löwdin's projections of the states", "program": "our DFT code", "known_error": "In our tests on 61 crystals, our DFT code and VASP agreed within 0.05 eV on a centre and 1 point on a share nine times in ten, but another choice of orbitals often changes a share by 10 to 60% of itself, and typically moves a centre by 0.1 eV, or by 0.3 for an early metal's d and 0.7 for a metal's p."}, "notes": ["Our DFT code projects the states on free atoms' orbitals, made orthogonal by Löwdin's method, and our own script averages over energy, so counts and shares are approximate.", "A shell's centre is the mean energy of the middle 80% of its filled states, over all its element's atoms, and its marks are the means around their 10% and 90% points. Its count includes its share of the bonds, so a formally empty shell has one too.", "Energies are from the valence-band top, and states are counted down to −12 eV. A shell may have gaps between its marks, so its centre is a mean and needn't be a level. Weight in a distant band can pull a mark far out, and the centre too.", "The shares of the highest filled and the lowest empty state are means over any states that are degenerate with them. Those within 0.3 eV can differ, since a flatter band nearby can outweigh that state.", "The remaining notes are on the crystal's structure and ground state.", "r²SCAN+rVV10 puts Cu's and Ag's filled d levels too high, so such a compound's gap is typically 0.6 to 1.1 eV too narrow, and can close."], "caution": "Some of these results are doubtful; see the notes after them.", "values": {"filled_shells": {"Ag 4d": {"electrons_per_atom": 9.9, "centre_eV": -2.29, "lower_mark_eV": -3.9, "upper_mark_eV": -1.2}, "H 1s": {"electrons_per_atom": 0.7, "centre_eV": -6.41, "lower_mark_eV": -10.1, "upper_mark_eV": -4.1}, "C 2p": {"electrons_per_atom": 2.6, "centre_eV": -5.37, "lower_mark_eV": -9.5, "upper_mark_eV": -1.3}, "O 2p": {"electrons_per_atom": 4.8, "centre_eV": -4.64, "lower_mark_eV": -8.2, "upper_mark_eV": -1.5}, "S 3p": {"electrons_per_atom": 1.3, "centre_eV": -7.78, "lower_mark_eV": -8.7, "upper_mark_eV": -4.8}, "Cl 3p": {"electrons_per_atom": 5.1, "centre_eV": -3.68, "lower_mark_eV": -7.0, "upper_mark_eV": -2.0}}, "shares_within_0.3_eV_of_the_valence_band_top_percent": {"C 2p": 43, "O 2p": 27, "Ag 4d": 19, "Cl 3p": 8, "the rest": 3}, "shares_within_0.3_eV_of_the_conduction_band_bottom_percent": {"O 2p": 9, "C 2p": 6, "Ag 4d": 4, "S 3p": 1, "the rest": 79}, "shares_of_the_highest_filled_state_percent": {"C 2p": 40, "O 2p": 28, "Ag 4d": 21, "Cl 3p": 9, "the rest": 3}, "shares_of_the_lowest_empty_state_percent": {"O 2p": 9, "C 2p": 6, "Ag 4d": 5, "S 3p": 1, "the rest": 80}}, "structure": {"cell": {"a": 11.687, "b": 11.706, "c": 5.98, "beta": 92.59}, "sites": [["Ag", "4e", 0.0299, 0.1398, 0.2843], ["Ag", "4e", 0.1469, 0.6495, 0.6175], ["H", "4e", 0.3108, 0.7294, 0.9182], ["H", "4e", 0.3065, 0.1892, 0.5259], ["H", "4e", 0.4364, 0.6058, 0.6983], ["C", "4e", 0.2304, 0.5914, 0.0892], ["C", "4e", 0.2336, 0.0289, 0.6176], ["C", "4e", 0.3054, 0.637, 0.9323], ["C", "4e", 0.3073, 0.098, 0.5005], ["C", "4e", 0.3773, 0.0492, 0.3469], ["C", "4e", 0.3782, 0.5681, 0.8134], ["O", "4e", 0.0216, 0.076, 0.6953], ["O", "4e", 0.1526, 0.0468, 0.0195], ["O", "4e", 0.1646, 0.6586, 0.2035], ["O", "4e", 0.1672, 0.2184, 0.7912], ["S", "4e", 0.1386, 0.0973, 0.7943], ["Cl", "4e", 0.4616, 0.1377, 0.1887]], "relaxed_in": "r²SCAN+rVV10", "starting_structure": "a measured one from the Crystallography Open Database"}, "ground_state": {"method": "r²SCAN+rVV10", "program": "our DFT code", "energy_above_hull_meV_per_atom": 324, "magnetic_order": "none"}, "notes_on_the_results": {"notes": ["What a shell has below the lowest energy that is counted, as in the 2s bands of N, O and F, is left out, so its count can be short. That limit may run through a band here, so the marks and centres of H 1s may depend on it.", "The rest of the states lies in shells that aren't named, such as most elements' outer s, or in no orbital, as between the atoms. At the conduction-band bottom it is so large that the named shells are a poor description. Most metals' empty p shells aren't projected on, so their neighbours' counts and shares take in part of that weight."]}, "run_times": {"this_property": ["Our DFT code, r²SCAN+rVV10 single point with density of states (68 atoms, 45 k-points, 250-point k-mesh for the density of states): 3.5 min on 16 vCPUs (AMD EPYC)."]}}